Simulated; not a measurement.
{"formula": "C12H8CdN8", "space_group": "C2/c", "property": "band gap", "method": {"name": "HSE06, without phonons or spin–orbit coupling, but for the values that name the coupling", "program": "dft", "known_error": "In our tests on 150 semiconductors to which it gave 1 to 4 eV, HSE06 missed the measured gap by 0.3 eV on average, and was up to about 1 eV too narrow in ionic ones."}, "notes": ["HSE06's band edges were sought on its k-mesh, at points where the ground state's bands lie at or near their edges, and where its own levels pointed to a narrower gap. So a place that symmetry doesn't fix is usually taken from those bands, and is only rough.", "Coordinates of k are in the reciprocal axes of the conventional cell.", "The remaining notes are on the crystal's structure and ground state.", "r²SCAN makes azides too stable beside N₂. So an azide can seem stable though the real one would release energy by giving off N₂."], "caution": "The crystal's structure or ground state is in some doubt; see the notes after the results.", "structure": {"cell": {"a": 20.276, "b": 9.549, "c": 6.566, "beta": 108.26}, "sites": [["Cd", "4e", 0, 0.0979, 0.25], ["C", "8f", 0.0352, 0.3191, 0.7892], ["C", "8f", 0.0373, 0.4236, 0.2954], ["C", "8f", 0.0733, 0.5528, 0.3357], ["C", "8f", 0.1389, 0.2987, 0.428], ["C", "8f", 0.146, 0.5484, 0.4238], ["C", "8f", 0.1788, 0.4208, 0.4714], ["N", "8f", 0.0736, 0.0052, 0.068], ["N", "8f", 0.0704, 0.2996, 0.3403], ["N", "8f", 0.1289, 0.9489, 0.571], ["N", "8f", 0.1819, 0.0951, 0.0704], ["H", "8f", 0.064, 0.2217, 0.8172], ["H", "8f", 0.1631, 0.1966, 0.467], ["H", "8f", 0.1753, 0.3545, -0.044], ["H", "8f", 0.2345, 0.415, 0.5449]], "relaxed_in": "r²SCAN+rVV10", "starting_structure": "a measured one from the Crystallography Open Database"}, "values": {"band_gap_eV": 3.32, "gap_type": "indirect, but nearly direct", "valence_top_at": "zone-boundary point k = (1, 0, 0)", "conduction_bottom_at": "zone-boundary point k = (0.5, 0.5, 0)", "least_direct_gap_eV": 3.34, "least_direct_gap_at": "near k = (0, 0.5, 0)", "band_gap_with_spin_orbit_eV": 3.32}, "ground_state": {"method": "r²SCAN+rVV10", "program": "dft", "energy_above_hull_meV_per_atom": 262, "band_gap_eV": 2.48, "magnetic_order": "none"}, "notes_on_the_results": {"notes": ["Spin–orbit coupling doesn't change the gap in r²SCAN on this structure, and so is taken not to change HSE06's.", "The remaining notes are on the crystal's structure and ground state.", "The crystal's relaxation moved far from the starting structure.", "Its volume ends 8% smaller and its cell's b ends 7% shorter than in the measured structure from which it began. The calculation leaves out thermal and zero-point expansion."]}, "run_times": {"this_property": ["HSE06 single point with band energies (58 atoms, 16 k-points, bands at 4 k-points): 48 s on 32 vCPUs (AMD EPYC).", "r²SCAN single point, 2 runs (58 atoms): 12 s (16 k-points) and 15 s (64 k-points) on 16 vCPUs (AMD EPYC).", "r²SCAN single point with band energies, 3 runs (58 atoms, 16 k-points): from 12 s (bands at 15 k-points) to 21 s (bands at 62 k-points) on 16 vCPUs (AMD EPYC), summing to 48 s.", "r²SCAN+SOC single point with band energies (58 atoms, 16 k-points, with a search for the band edges over many further k-points): 42 s on 16 vCPUs (AMD EPYC).", "Together these used 57 vCPU-minutes.", "Of these, the runs added for a study of the band edges with spin–orbit coupling (methods run: r²SCAN, r²SCAN+SOC) used 31 vCPU-minutes.", "A calculation may also rest on runs that weren't added for it."]}}